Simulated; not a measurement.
{"material": "amorphous Hf₆₇Al₂₂Ti₁₁ oxide", "nominal_atomic_percent": {"Al": 7.61, "Hf": 23.18, "O": 65.4, "Ti": 3.81}, "how_its_cells_were_made": "The learned potential PET-MAD-S 1.6 cooled 6 melts of about 103 atoms (starting temperature 4100 to 4400 K) at 89 to 97 K/ps, with its pressure corrected to DFT's, to 45% of their starting temperature, and then to 300 K in a few ps. VASP, in r²SCAN+rVV10 without spin, then relaxed each glass's atoms and volume at 0 K. Springs kept the hot anions from pairing. So fast a quench leaves more disorder than a real glass has, and the composition may really crystallise or unmix.", "cell": "Number 4 of 6. One cell's values scatter about the glass's.", "atoms_in_the_cell": {"Al": 8, "Hf": 24, "O": 66, "Ti": 3}, "structure": {"method": "A learned potential's quench, last relaxed in r²SCAN+rVV10 by our DFT code.", "cubic_cell_side_angstrom": 10.548, "positions_angstrom": {"Al": [[3.84, 3.25, 3.57], [5.49, 1.54, 1.12], [0.21, 6.87, 6.01], [6.32, 4.47, 1.26], [0.11, 3.85, 6.08], [0.79, 10.11, 2.93], [5.32, 0.8, 5.2], [4.47, 9.94, 2.43]], "Hf": [[7.16, 3.1, 3.76], [6.97, 5.77, 6.38], [1.63, 4.82, 1.19], [6.51, 7.94, 1.13], [9.93, 0.53, 5.95], [0.49, 2.64, 3.36], [2.6, 1.96, 6.5], [8.78, 2.84, 0.91], [3.06, 7.9, 0.69], [5.6, 8.06, 8.32], [9.22, 5.89, 3.27], [1.15, 6.37, 8.76], [0.88, 9.75, 8.56], [5.31, 1.26, 8.27], [9.93, 8.18, 0.95], [7.93, 0.05, 2.65], [8.33, 10.48, 9.55], [4.69, 6.21, 3.31], [2.69, 1.3, 0.63], [7.64, 2.85, 7.41], [3.31, 9.36, 5.55], [7.22, 8.53, 5.1], [4.28, 4.4, 8.88], [3.64, 6.2, 6.12]], "O": [[8.86, 2.04, 3.01], [2.31, 3.22, 10.52], [0.97, 2.96, 7.51], [5.62, 6.64, 5.09], [8.11, 6.54, 4.88], [0.37, 6.26, 2.12], [6.46, 1.45, 6.51], [6.98, 6.93, 9.65], [4.63, 1.36, 10.17], [3.77, 4.86, 4.64], [7.1, 3.9, 5.58], [4.09, 2.25, 5.03], [1.68, 0.92, 9.4], [10.5, 3.62, 1.6], [7.35, 1.62, 8.97], [1.44, 0.14, 6.62], [9.53, 10.36, 7.81], [8.08, 4.89, 7.9], [1.22, 1.06, 1.98], [3.5, 7.61, 4.45], [7.08, 8.74, 3.1], [1.43, 2.98, 5.17], [4.66, 8.17, 2.24], [5.24, 5.88, 7.62], [8.0, 9.02, 0.34], [4.83, 7.99, 10.21], [5.85, 3.37, 8.18], [7.23, 7.7, 7.06], [1.33, 8.56, 1.87], [2.26, 3.63, 2.74], [5.4, 4.08, 3.04], [10.5, 5.42, 6.96], [2.5, 6.07, 10.35], [7.95, 4.47, 2.54], [6.53, 1.19, 3.87], [5.61, 9.51, 5.55], [9.69, 9.62, 2.45], [9.87, 6.94, 9.76], [4.09, 1.88, 2.14], [0.45, 4.68, 9.72], [6.03, 6.14, 1.79], [4.03, 0.41, 6.78], [9.35, 2.43, 6.26], [3.87, 8.11, 7.12], [10.22, 9.72, 10.13], [6.73, 2.69, 1.43], [1.74, 6.37, 5.32], [1.89, 8.31, 9.55], [4.02, 10.45, 4.03], [2.86, 6.32, 2.29], [4.96, 4.42, 0.13], [2.71, 5.41, 7.78], [0.61, 7.96, 7.34], [8.37, 0.87, 0.81], [10.02, 4.29, 4.37], [9.72, 2.29, 9.7], [3.31, 9.97, 1.08], [8.52, 10.05, 5.0], [10.35, 7.35, 4.34], [1.63, 9.16, 4.26], [6.3, 9.9, 8.68], [7.85, 4.49, 0.06], [3.57, 2.64, 8.06], [0.32, 0.79, 4.23], [8.46, 7.01, 1.7], [5.99, 10.45, 1.61]], "Ti": [[8.36, 5.83, 9.5], [1.61, 7.36, 3.61], [0.83, 2.87, 9.29]]}}, "density": {"method": "The volume that VASP's r²SCAN+rVV10 gave after the learned potential's quench.", "known_error": "It was 4% from the measured density (root mean square) in 45 oxide glasses and dense films.", "g_per_cm3": 8.06}, "thermal_conductivity": {"method": "Calculated by the harmonic theory of Allen and Feldman, in r²SCAN+rVV10 without spin, by our plane-wave PAW DFT code. That relaxed the cell's atoms again at its volume, to 0.003 eV/Å, and found its force constants by perturbation theory, at 500 eV and Γ. They were interpolated to 4×4×4 wavevectors, with the long-ranged forces of the Born charges. A mode's diffusivity sums its couplings to the others by the heat flux, and we gave that sum's delta function a Gaussian's standard deviation of 1.2 meV, which is four spacings of the lower half of the modes. The modes have Bose–Einstein statistics, and the structure is frozen at every temperature. Anharmonicity, the long free paths of sound waves, any electrons' heat and a film's interfaces are left out.", "known_error": "It usually reads low, and it failed its check on films. For about 55 bulk oxide glasses at room temperature, it gave a median 0.8 of the measured value, and 0.65 to 1.1 for eight in ten. About a quarter of those were measured as diffusivities, which we multiplied by our own heat capacities. For 19 oxide and nitride films the median was 0.8 too, but that range was 0.5 to 1.6, and it predicted the changes between one laboratory's films no better than assuming none. In–Zn and In–Ga–Zn oxides read 0.45 to 0.75, and no oxide of Hf or Zr could be checked. Other temperatures are nearly unchecked, and the cold values can be much lower still, as Si₃N₄'s was at 100 K.", "at_300_k_w_per_m_k": 0.915, "along_x_y_and_z_at_300_k_w_per_m_k": [0.883, 0.975, 0.888], "by_temperature_w_per_m_k": {"100 K": 0.403, "150 K": 0.585, "200 K": 0.729, "250 K": 0.836, "300 K": 0.915, "400 K": 1.02, "500 K": 1.07, "600 K": 1.11}}, "dielectric_response": {"method": "Perturbation theory in r²SCAN+rVV10 by our DFT code, on a shifted 2×2×2 mesh, with the ions' part from the harmonic modes at Γ. One soft mode can dominate that part in a cell.", "known_error": "These weren't themselves checked against measurements. In 356 oxide cells both constants were a median 2% above those of a method in VASP, whose static constant erred by about 25% against measured oxides. That one was 1.6 to 1.8 times too high for five of nine films with much La or Zr, and only 0.4 to 0.6 of the four highest measured constants, those of Nb₂O₅, SrTa₂O₆, LaLuO₃ and a bismuth borate.", "electronic_dielectric_constant": 4.24, "static_dielectric_constant": 17.7, "mean_born_charges_e": {"Al": 3.09, "Hf": 5.02, "O": -2.4, "Ti": 4.35}}, "run_times": ["r²SCAN+rVV10 relaxation, perturbation theory with a field and Allen–Feldman sums in our DFT code (101 atoms): 792 s on 16 vCPUs (AMD EPYC)."]}